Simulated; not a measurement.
{"formula": "C4H16ClI5N8S4", "space_group": "P2_1/c", "property": "relaxed structure and formation energy", "method": {"name": "r²SCAN+rVV10", "program": "dft", "known_error": "On molecular and organic crystals with hydrogen in our tests, none with a Hubbard U, it put 14 formation energies 0.1 eV per atom below their measured enthalpies, and made volumes 5% too small, on average. Its competing phases and elements may have used any of our builds. Put on one zero, their energies agreed within 0.13 meV per atom in nine of ten, but about one magnetic run in fifty ended in another state."}, "notes": ["The values with spin–orbit coupling rest on a further run, with no atom moved. All the others leave it out.", "The hull is built from a list of measured and predicted phases of these elements, in the same method. Most of those were relaxed by a learned potential and then loosely by DFT, which in a few left the potential's cell as it was.", "The formation energy leaves out zero-point energy, which matters with so much hydrogen, and in our tests those of compounds rich in N–H bonds lay 0.06 to 0.19 eV per atom below their measured enthalpies.", "The cohesive energy is relative to free atoms, and not to free molecules.", "An organic compound can lie far above the hull and still keep, since its bonds change only over high barriers.", "The groups are judged by their atoms' distances, and leave out bonds to metals.", "A label such as C1 counts that element's sites, in the structure's order.", "The formation energy is relative to graphite, H₂ molecules, N₂ molecules, orthorhombic S₈, solid I₂ and Cl₂ molecules.", "Our list of phases has no other structure of this formula, so none was compared.", "In a crystal of molecules, the gap in r²SCAN+rVV10 was typically 35 to 45% narrower than by G₀W₀ in our tests.", "With spin–orbit coupling a gap in r²SCAN+rVV10 is usually too narrow, so it needn't be nearer the real one than the gap without."], "caution": "Some of these results are doubtful; see the notes after them.", "structure": {"cell": {"a": 9.572, "b": 9.706, "c": 14.01, "beta": 111.41}, "sites": [["C", "4e", 0.2421, 0.0551, 0.7782], ["C", "4e", 0.2469, 0.0649, 0.3436], ["H", "4e", 0.1791, 0.5399, 0.9446], ["H", "4e", 0.184, 0.5473, 0.1426], ["H", "4e", 0.3253, 0.6245, 0.2481], ["H", "4e", 0.3299, 0.6129, 0.9176], ["H", "4e", 0.3149, 0.1336, 0.9242], ["H", "4e", 0.3285, 0.1473, 0.2396], ["H", "4e", 0.3929, 0.5226, 0.4071], ["H", "4e", 0.4093, -0.0067, 0.2981], ["N", "4e", 0.2524, 0.5451, 0.2182], ["N", "4e", 0.2509, 0.5374, 0.9056], ["N", "4e", 0.323, 0.0581, 0.8762], ["N", "4e", 0.3381, 0.0735, 0.2933], ["S", "4e", 0.1094, 0.1931, 0.3348], ["S", "4e", 0.1115, 0.1874, 0.7158], ["I", "2a", 0, 0, 0], ["I", "4e", 0.2783, 0.6623, 0.5715], ["I", "4e", 0.4455, 0.2391, 0.609], ["Cl", "2c", 0, 0, 0.5]], "relaxed_in": "r²SCAN+rVV10", "before_relaxation": {"source": "a measured one from the Crystallography Open Database", "space_group": "P2_1/c", "cell": {"a": 9.652, "b": 9.755, "c": 13.946, "beta": 111.02}, "sites": [["C", "4e", 0.2441, 0.0561, 0.7785], ["C", "4e", 0.2478, 0.0643, 0.3446], ["H", "4e", 0.1906, 0.537, 0.9393], ["H", "4e", 0.1927, 0.5437, 0.1545], ["H", "4e", 0.3079, 0.6128, 0.2424], ["H", "4e", 0.3118, 0.6032, 0.9135], ["H", "4e", 0.3205, 0.1277, 0.9131], ["H", "4e", 0.3315, 0.1391, 0.2519], ["H", "4e", 0.3871, 0.5066, 0.4026], ["H", "4e", 0.3996, 0.006, 0.2971], ["N", "4e", 0.2488, 0.545, 0.2183], ["N", "4e", 0.2504, 0.5367, 0.9061], ["N", "4e", 0.3266, 0.0594, 0.8758], ["N", "4e", 0.3366, 0.0705, 0.2918], ["S", "4e", 0.1152, 0.194, 0.3381], ["S", "4e", 0.1155, 0.1883, 0.7174], ["I", "2a", 0, 0, 0], ["I", "4e", 0.2729, 0.6624, 0.5693], ["I", "4e", 0.45, 0.2407, 0.6109], ["Cl", "2c", 0, 0, 0.5]]}}, "values": {"formation_energy_eV_per_atom": -0.268, "energy_above_hull_meV_per_atom": 88, "cohesive_energy_eV_per_atom": 3.62, "band_gap_eV": 2.23, "gap_is_direct": true, "least_direct_gap_eV": 2.23, "density_g_per_cm3": 2.67, "volume_Å3_per_atom": 15.95, "magnetic_order": "none", "formation_energy_with_spin_orbit_eV_per_atom": -0.265, "band_gap_with_spin_orbit_eV": 2.0, "least_direct_gap_with_spin_orbit_eV": 2.0, "covalent_groups_of_non_metals_per_formula_unit": {"C2H8N4S2": 2, "I3": 1}, "dimensions_of_bonding": 0, "is_polar": false, "nearest_neighbours_Å": {"H–N": 1.02, "C–N": 1.31, "C–S": 1.78, "H–Cl": 2.16, "H–I": 2.62, "I–I": 2.94}, "neighbours": {"C1 and C2": "2 N at 1.31 Å (122 to 123° apart) and 1 S at 1.78 Å", "H1 and H2": "1 N at 1.02 Å, facing 1 Cl at 2.16 to 2.18 Å (N–H···Cl 161 to 165°)", "H3, H4 and H8": "1 N at 1.02 Å, facing 1 I at 2.62 to 2.72 Å (N–H···I 151 to 157°)", "H5 and H6": "1 N at 1.02 Å, facing 1 S at 2.54 to 2.55 Å (N–H···S 113°)", "H7": "1 N at 1.02 Å, facing 1 I at 2.84 Å (N–H···I 152°)", "N1, N2, N3 and N4": "2 H at 1.02 Å (118 to 120° apart) and 1 C at 1.31 Å", "S1 and S2": "1 C at 1.78 Å and 1 S at 2.04 Å (C–S–S 103°)", "I1": "2 I at 2.94 Å (180° apart)", "I2": "1 I at 2.94 Å", "I3": "1 H at 2.62 Å", "Cl": "4 H (2 at 2.16 and 2 at 2.18 Å)"}, "lowest_mixture_of_other_formulas": [{"formula": "NH4I", "space_group": "P4/nmm", "share_of_atoms": 0.316, "formation_energy_eV_per_atom": -0.499, "structure_is_from": "the Materials Project"}, {"formula": "NH4I3", "space_group": "Pnma", "share_of_atoms": 0.21, "formation_energy_eV_per_atom": -0.387, "structure_is_from": "the Materials Project"}, {"formula": "NH4Cl", "space_group": "P-43m", "share_of_atoms": 0.158, "formation_energy_eV_per_atom": -0.706, "structure_is_from": "the Materials Project"}, {"formula": "N2", "space_group": "P4_2/mnm", "share_of_atoms": 0.105, "formation_energy_eV_per_atom": -0.047, "structure_is_from": "the Materials Project"}, {"formula": "C", "share_of_atoms": 0.105}, {"formula": "S", "share_of_atoms": 0.105}], "energy_above_that_mixture_meV_per_atom": 88}, "measured": ["Measured at 130 K: a = 9.652 Å, b = 9.755 Å, c = 13.946 Å and β = 111.02° (Biesiada et al., Dalton Transactions, 2014; COD 7028678). The relaxed volume is 1.1% smaller. In the measured cell, the relaxed fractional coordinates put every atom but H within 0.06 Å of its measured place, and every H within 0.20 Å. A measured place of H is often rough, above all where it was found with X-rays, which hardly see H and put it too near the atom that it is bonded to.", "Measured: volume 16.13 Å³/atom (130 K, diffraction)."], "notes_on_the_results": {"notes": ["DFT reaches this structure both by itself and after a learned potential has taken the relaxation's first steps. No distortion of lower symmetry was looked for, except any that an order of spins or orbitals brings, so the crystal may be unstable against one.", "The strongest bonds, judged by their lengths, form separate C₂H₈N₄S₂ and I₃ groups and single I and Cl atoms, and the shortest contact between those is H–Cl at 2.16 Å. Between atoms other than H it is N–Cl at 3.16 Å.", "The relaxed crystal is itself among the listed phases, and the Materials Project or the COD lists a sample in its space group.", "No moments survive from a start with parallel spins.", "The band gap is direct, at the zone-boundary point k = (0.5, 0, 0). Here k is in the reciprocal axes of the conventional cell.", "Its band edges weren't searched for again with spin–orbit coupling, so its gap with that may be too wide."]}, "run_times": {"relaxation_and_ground_state": ["The learned potential PET-MAD, first guess at the structure, which DFT may not use (76 atoms): 34 s on 4 vCPUs (AMD EPYC).", "r²SCAN+rVV10 single point, 3 runs (76 atoms): from 22 s (6 k-points) to 35 s (12 k-points, spin-polarised) on 16 vCPUs (Intel Xeon), summing to 87 s.", "r²SCAN+rVV10 relaxation, 4 runs (76 atoms): from 28 s (6 k-points, 8 steps) to 69 s (12 k-points, 10 steps) on 16 vCPUs (Intel Xeon), summing to 3.4 min.", "r²SCAN+rVV10 single point with band energies, 3 runs (76 atoms, 12 k-points): from 12 s (bands at 10 k-points) to 1.9 min (bands at 57 k-points) on 16 vCPUs, summing to 3.0 min.", "r²SCAN+rVV10+SOC single point with band energies (76 atoms, 6 k-points, bands at 12 k-points): 60 s on 16 vCPUs (Intel Xeon).", "Together these used 2.4 vCPU-hours."]}}